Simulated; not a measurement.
{"formula": "AlSbSe4", "space_group": "C2/m", "property": "Mössbauer parameters", "of": {"nucleus": "121Sb"}, "method": {"name": "r²SCAN+rVV10", "program": "dft", "known_error": "In our tests its isomer shifts missed 16 measured ones by 0.5 mm/s on average, and its quadrupole couplings missed 83 measured ones of various elements, three of them Sb's, by 10% in the median."}, "notes": ["The parameters are for atoms at rest. Velocities are for the γ ray of 37.13 keV. The coupling is eQVzz, for the ground level's tabulated quadrupole moment Q of −543 mb (Stone, IAEA, INDC(NDS)-0833, 2021).", "The isomer shift is against InSb, from the density at the nucleus by a straight line that is fitted to the measured shifts of 16 sites. In our tests that line put InSb itself at +0.47 mm/s, and not at zero. How well it ranks similar crystals hasn't been tested.", "Spin–orbit coupling is left out, which can move the gradients at and beside Sb. In our tests it moved some heavy elements' by next to nothing, and Bi's in Bi₂Se₃ by over half."], "values": {"sites": {"Sb": {"isomer_shift_mm_per_s": 0.95, "quadrupole_coupling_mm_per_s": 2.37, "Vzz_1e21_V_per_m2": -5.39, "asymmetry": 0.26, "Vzz_axis": "towards a neighbouring Se"}}}, "structure": {"cell": {"a": 12.52, "b": 3.715, "c": 6.394, "beta": 98.63}, "sites": [["Al", "2a", 0, 0, 0], ["Sb", "2d", 0, 0.5, 0.5], ["Se", "4i", 0.1267, 0, 0.3561], ["Se", "4i", 0.3807, 0, 0.1222]], "relaxed_in": "r²SCAN+rVV10", "starting_structure": "a calculated one from the Alexandria database"}, "ground_state": {"method": "r²SCAN+rVV10", "program": "dft", "energy_above_hull_meV_per_atom": 67, "magnetic_order": "none"}, "notes_on_the_results": {"notes": ["By Löwdin's projections, Sb's valence shell holds 1.51 s and 2.60 p electrons, of which the p orbital along the axis of Vzz holds 0.88 electrons, and the two across it 0.86 each on average. These counts move charge from anions to cations, so they compare only between sites with like neighbours, and to about 0.03 electron. In our tests an imbalance of under 0.2 electron followed the gradient poorly. In a few test crystals an s electron was worth about −19 mm/s of shift, and a p electron +1."]}, "run_times": {"this_property": ["r²SCAN+rVV10 single point with electric field gradients, 2 runs (6 atoms): 12 s (1,250 k-points) and 25 s (3,024 k-points) on 16 vCPUs (AMD EPYC).", "r²SCAN+rVV10 single point (6 atoms, 640 k-points): 10 s on 16 vCPUs (AMD EPYC).", "Together these used 13 vCPU-minutes."]}}